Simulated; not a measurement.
{"formula": "Ca2Mg5Si8O22(OH)2", "space_group": "C2/m", "property": "formation and cohesive energy", "units": {"formation energy": "eV per atom", "cohesive energy": "eV per atom"}, "notes": ["The measured volume is a single paper's, mostly at room temperature, and other papers' can differ from it by 1 or 2%.", "These energies are for 0 K, without zero-point motion, and without spin–orbit coupling unless their method names it.", "The starting structure is a measured one from the Crystallography Open Database, with 41 atoms in the primitive cell.", "A method without structure_from relaxed the crystal itself. Its time sums all of its runs on this crystal, with any search of magnetic orders. A method with structure_from starts from that ground state, whose runs its time leaves out, and so does one with relaxed_again_from, which then relaxes the crystal by its own method. Runs on elements and free atoms, which many crystals share, are mostly left out too. Machines differ, so like runs' times can differ severalfold. K-points are counted before symmetry."], "calculated": {"the local density approximation": [{"method": "LDA", "program": "dft", "notes": ["Its PAW files were made for PBE, and in tests two programs' LDA formation energies typically differed by 0.01 eV per atom, and by 0.02 in oxides."], "values": {"formation energy": -3.096}, "volume_above_measured_percent": -3.4, "vCPU_hours": 0.4, "longest_run": "LDA single point with band energies (41 atoms, 24 k-points, bands at 81 k-points): 29 s on 16 vCPUs (Intel Xeon)"}], "GGAs": [{"method": "BLYP", "program": "dft", "values": {"formation energy": -2.846}, "volume_above_measured_percent": 6.9, "vCPU_hours": 0.26, "longest_run": "BLYP single point with band energies (41 atoms, 20 k-points, bands at 6 k-points): 38 s on 4 vCPUs (Intel Xeon)"}, {"method": "PBE", "program": "dft", "values": {"formation energy": -2.738}, "volume_above_measured_percent": 4.4, "vCPU_hours": 0.29, "longest_run": "PBE single point with band energies (41 atoms, 20 k-points, bands at 6 k-points): 27 s on 4 vCPUs (Intel Xeon)"}, {"method": "PBEsol", "program": "dft", "values": {"formation energy": -2.823}, "volume_above_measured_percent": 0.7, "vCPU_hours": 0.27, "longest_run": "PBEsol single point (41 atoms, 105 k-points): 16 s on 16 vCPUs (Intel Xeon)"}, {"method": "revPBE", "program": "dft", "values": {"formation energy": -2.592}, "volume_above_measured_percent": 7.7, "vCPU_hours": 0.31, "longest_run": "revPBE single point with band energies (41 atoms, 20 k-points, bands at 6 k-points): 38 s on 4 vCPUs (Intel Xeon)"}, {"method": "RPBE", "program": "dft", "values": {"formation energy": -2.58}, "volume_above_measured_percent": 8.6, "vCPU_hours": 0.36, "longest_run": "RPBE single point with band energies (41 atoms, 20 k-points, bands at 56 k-points): 32 s on 16 vCPUs (Intel Xeon)"}], "GGAs with dispersion forces": [{"method": "PBE+D3", "program": "dft", "values": {"formation energy": -2.81}, "volume_above_measured_percent": 0.8, "vCPU_hours": 0.28, "longest_run": "PBE+D3 single point (41 atoms, 105 k-points): 18 s on 16 vCPUs (Intel Xeon)"}, {"method": "revPBE+D3", "program": "dft", "values": {"formation energy": -2.732}, "volume_above_measured_percent": 0.3, "vCPU_hours": 0.3, "longest_run": "revPBE+D3 single point with band energies (41 atoms, 24 k-points, bands at 81 k-points): 15 s on 16 vCPUs (AMD EPYC)"}], "meta-GGAs": [{"method": "r²SCAN", "program": "dft", "values": {"formation energy": -2.995, "cohesive energy": 5.99}, "volume_above_measured_percent": 0.2, "vCPU_hours": 0.32, "longest_run": "r²SCAN single point (41 atoms, 105 k-points): 18 s on 16 vCPUs (Intel Xeon)"}, {"method": "r²SCAN+D3", "program": "dft", "values": {"formation energy": -3.032}, "volume_above_measured_percent": -1.3, "vCPU_hours": 0.41, "longest_run": "r²SCAN+D3 single point with band energies (41 atoms, 24 k-points, bands at 81 k-points): 31 s on 16 vCPUs (Intel Xeon)"}, {"method": "r²SCAN+D4", "program": "dft", "values": {"formation energy": -3.033}, "volume_above_measured_percent": -0.9, "vCPU_hours": 0.37, "longest_run": "r²SCAN+D4 single point (41 atoms, 105 k-points): 25 s on 16 vCPUs (Intel Xeon)"}, {"method": "r²SCAN+rVV10", "program": "dft", "values": {"formation energy": -3.039, "cohesive energy": 6.09}, "volume_above_measured_percent": -1.2, "vCPU_hours": 0.36, "longest_run": "r²SCAN+rVV10 relaxation (41 atoms, 24 k-points, 6 steps): 23 s on 16 vCPUs (Intel Xeon)"}], "hybrid functionals": [{"method": "B3LYP", "program": "dft", "values": {"formation energy": -2.997}, "volume_above_measured_percent": 3.4, "vCPU_hours": 1.1, "longest_run": "B3LYP relaxation (41 atoms, 9 k-points, 6 steps): 1.8 min on 16 vCPUs (Intel Xeon)"}, {"method": "HSE06", "program": "dft", "values": {"formation energy": -2.867}, "volume_above_measured_percent": 1.2, "vCPU_hours": 0.7, "longest_run": "HSE06 relaxation (41 atoms, 9 k-points, 6 steps): 39 s on 16 vCPUs (AMD EPYC)"}, {"method": "HSE06+D3", "program": "dft", "values": {"formation energy": -2.934}, "volume_above_measured_percent": -2.4, "vCPU_hours": 0.93, "longest_run": "r²SCAN+rVV10 single point with band energies (41 atoms, 24 k-points, bands at 81 k-points): 43 s on 16 vCPUs (Intel Xeon)"}, {"method": "HSEsol", "program": "dft", "values": {"formation energy": -2.948}, "volume_above_measured_percent": -1.3, "vCPU_hours": 2.4, "longest_run": "HSEsol relaxation (41 atoms, 9 k-points, 6 steps): 5.6 min on 16 vCPUs (Intel Xeon)"}, {"method": "PBE0", "program": "dft", "values": {"formation energy": -2.876}, "volume_above_measured_percent": 1.1, "vCPU_hours": 0.71, "longest_run": "PBE0 relaxation (41 atoms, 9 k-points, 6 steps): 46 s on 16 vCPUs (AMD EPYC)"}, {"method": "r²SCAN0", "program": "dft", "values": {"formation energy": -3.055}, "volume_above_measured_percent": -1.3, "vCPU_hours": 0.84, "longest_run": "r²SCAN0 single point (41 atoms, 16 k-points): 44 s on 16 vCPUs (Intel Xeon)"}, {"method": "r²SCANh", "program": "dft", "values": {"formation energy": -3.02}, "volume_above_measured_percent": -0.4, "vCPU_hours": 0.79, "longest_run": "r²SCANh relaxation (41 atoms, 9 k-points, 5 steps): 58 s on 16 vCPUs (Intel Xeon)"}]}}